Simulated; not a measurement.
{"formula": "Ba5Pt2In", "space_group": "Immm", "property": "relaxed structure and formation energy", "method": {"name": "r²SCAN", "program": "our DFT code", "known_error": "On alloys and other crystals with few anions or none in our tests, it missed measured formation enthalpies by 0.05 eV per atom and volumes by 1.5% on average. Its competing phases and elements may have used any of our builds. Put on one zero, their energies agreed within 0.13 meV per atom in nine of ten, but about one magnetic run in fifty ended in another state."}, "notes": ["A learned potential took the relaxation's first steps, and DFT finished it. No distortion of lower symmetry was looked for, except any that an order of spins or orbitals brings, so the crystal may be unstable against one.", "The values with spin–orbit coupling rest on a further run, with no atom moved. All the others leave it out. In our tests on six compounds, our DFT code and VASP differed by 0.01 eV per atom on average in the coupling's effect on the formation energy.", "The hull is built from a list of measured and predicted phases of these elements, in the same method. Most of those were relaxed by a learned potential and then loosely by DFT, which in a few left the potential's cell as it was.", "In our tests the cohesive energies of 22 transition metals missed by 0.4 eV per atom on average, and a compound carries its elements' errors in proportion.", "The states at the Fermi level are averaged over about 0.1 eV.", "A label such as Ba1 counts that element's sites, in the structure's order.", "The formation energy is relative to bcc Ba, fcc Pt and tetragonal In."], "values": {"formation_energy_eV_per_atom": -0.607, "energy_above_hull_meV_per_atom": 80, "cohesive_energy_eV_per_atom": 3.6, "band_gap_eV": 0.0, "states_at_fermi_level_per_eV_per_atom": 0.87, "unenhanced_sommerfeld_coefficient_mJ_per_K2_per_mol_of_atoms": 2.04, "density_g_per_cm3": 6.28, "volume_Å3_per_atom": 39.37, "magnetic_order": "none", "formation_energy_with_spin_orbit_eV_per_atom": -0.573, "band_gap_with_spin_orbit_eV": 0.0, "states_at_fermi_level_with_spin_orbit_per_eV_per_atom": 0.93, "dimensions_of_bonding": 3, "is_polar": false, "nearest_neighbours_Å": {"Ba–Pt": 3.17, "Ba–In": 3.93}, "neighbours": {"Ba1": "2 Pt at 3.17 Å (180° apart), 8 Ba at 4.05 Å and 2 In at 4.05 Å [distorted cuboctahedron]", "Ba2": "3 Pt (2 at 3.23 and 1 at 3.27 Å), 5 Ba (1 at 3.81 and 4 at 4.05 Å) and 2 In at 3.93 Å", "Pt": "7 Ba (1 at 3.17, 4 at 3.23 and 2 at 3.27 Å)", "In": "10 Ba (8 at 3.93 and 2 at 4.05 Å)"}, "lowest_mixture_of_other_formulas": [{"formula": "Ba2Pt", "space_group": "R-3m", "share_of_atoms": 0.75, "formation_energy_eV_per_atom": -0.723, "structure_is_from": "Alexandria"}, {"formula": "BaIn", "space_group": "Cmcm", "share_of_atoms": 0.25, "formation_energy_eV_per_atom": -0.579, "structure_is_from": "the Materials Project"}], "energy_above_that_mixture_meV_per_atom": 80}, "structure": {"cell": {"a": 4.66, "b": 8.098, "c": 16.693}, "sites": [["Ba", "2a", 0, 0, 0], ["Ba", "8l", 0, 0.2353, 0.3488], ["Pt", "4i", 0, 0, 0.1896], ["In", "2d", 0.5, 0, 0.5]], "relaxed_in": "r²SCAN", "before_relaxation": {"source": "a calculated one from the Alexandria database", "space_group": "Immm", "cell": {"a": 4.682, "b": 8.206, "c": 16.906}, "sites": [["Ba", "2a", 0, 0, 0], ["Ba", "8l", 0, 0.2363, 0.3487], ["Pt", "4i", 0, 0, 0.1898], ["In", "2d", 0.5, 0, 0.5]]}}, "notes_on_the_results": {"notes": ["Another structure of this formula, one built by analogy with a form of Ba₅InSi₂, in space group I4/mcm, lies 62 meV per atom below the crystal. That structure has a formation energy of −0.669 eV per atom and 37.9 Å³ per atom, and is listed with 16 atoms in its primitive cell. On its own mesh of k-points, that structure's gap is zero in r²SCAN.", "The relaxation ended with a net 0.15 μB in its cell of 8 atoms, which counts as only a trace, so the final run had no spin."]}, "run_times": {"relaxation_and_ground_state": ["The learned potential PET-MAD, first guess at the structure, which DFT may not use (8 atoms): 8 s on 4 vCPUs (AMD EPYC).", "Our DFT code, r²SCAN single point, 3 runs (8 atoms): from 12 s (135 k-points, light settings) to 40 s (135 k-points, spin-polarised, light settings) on 4 vCPUs (Intel Xeon), summing to 74 s.", "Our DFT code, r²SCAN relaxation, 3 runs (8 atoms, 5 steps): from 9 s (288 k-points) to 49 s (135 k-points, spin-polarised) on 16 vCPUs, summing to 93 s.", "Our DFT code, r²SCAN single point with band energies (8 atoms, 135 k-points, bands at 136 k-points): 12 s on 16 vCPUs (Intel Xeon).", "Our DFT code, r²SCAN single point with density of states (8 atoms, 80 k-points, 640-point k-mesh for the density of states): 6 s on 16 vCPUs (AMD EPYC).", "Our DFT code, r²SCAN+SOC single point with density of states (8 atoms, 80 k-points, 640-point k-mesh for the density of states): 54 s on 16 vCPUs (Intel Xeon).", "Together these used 49 vCPU-minutes."]}}